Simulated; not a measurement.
{"formula": "CoF2", "space_group": "Fm-3m", "property": "phonon spectrum", "method": {"name": "harmonic phonons by finite displacements in r²SCAN+U", "program": "The DFT code for the forces and phonopy 4.13 for the interpolation, with our own scripts for the force constants and sums", "known_error": "In our tests of r²SCAN on magnetic insulators, mostly with a U, the highest optical frequency at Γ, without any longitudinal shift, was typically 1% from the measured one and at worst 35% (17 crystals), and the entropy, which lacks the spins' part, up to 22% too low (4)."}, "notes": ["The force constants are from frozen waves at 10 distinct wavevectors, on a superlattice that is at least 14 Å across.", "In its magnetic state the force constants repeat in a cell 2 times the primitive one, in which modes are counted.", "The LO–TO splitting is from Born charges and ε∞ found by perturbation theory with PBEsol+U, on the crystal as relaxed in PBEsol+U, with a U of 3.32 eV on Co, so the longitudinal modes and the highest frequency are less sure than the rest.", "The modes are counted in a larger cell than the crystal's primitive one, and each wave holds several of the crystal's own. So Γ, the zone's boundary and a wave that doubles the cell are here the larger cell's, and no frequency counts as the crystal's value at one of those.", "The sums over the modes are given whether or not the crystal survives to each temperature, and leave out anharmonicity, thermal expansion and the spins' part.", "An instability between the calculated wavevectors could be missed, as could a weak one to a uniform strain.", "The Debye temperature is that of a Debye spectrum with the same mean frequency, and can lie far from the usual one, which rests on the sound waves.", "The dispersion's lines are in the reciprocal axes of the conventional cell, and run from Γ up to the wave that doubles the cell in which modes are counted, so each point also has the modes that are folded onto it. A point with * is interpolated, which is least sure for the lowest branches, and can make a real mode imaginary. At ζ = 0 the longitudinal modes have their shift for that direction. The moments make some equivalent directions unlike. Each line is only one of those, and its indices don't say which.", "Wavevectors q are in the reciprocal axes of the conventional cell.", "The remaining notes are on the crystal's structure and ground state.", "In our tests on five chlorides and bromides, the gap in r²SCAN with a U was up to 1.5 eV too narrow. We have tested no fluoride, whose gap may be several eV too narrow.", "r²SCAN+U can choose the wrong magnetic order, or give one to a crystal that really has none."], "caution": "The crystal's structure or ground state is in some doubt; see the notes after the results.", "values": {"has_imaginary_modes": false, "highest_frequency_cm-1": 475, "dispersion_in_the_larger_cell_cm-1": {"(ζ, 0, 0)": {"ζ = 0": [0, 0, 0, 55, 135, 135, 169, 169, 256, 259, 286, 384, 387, 387, 423, 423, 439, 474], "ζ = 1/4*": [37, 37, 66, 120, 131, 170, 187, 212, 248, 250, 271, 361, 391, 393, 398, 428, 447, 470], "ζ = 1/2": [74, 75, 79, 124, 171, 215, 225, 227, 228, 228, 286, 326, 326, 404, 406, 433, 460, 465], "ζ = 3/4*": [70, 109, 110, 130, 168, 170, 187, 193, 194, 212, 271, 272, 398, 416, 418, 427, 470, 471], "ζ = 1": [62, 62, 133, 133, 136, 136, 169, 169, 170, 170, 287, 287, 422, 422, 423, 423, 475, 475]}, "(ζ, ζ, 0)": {"ζ = 0": [0, 0, 0, 55, 135, 135, 169, 169, 256, 259, 286, 384, 387, 387, 423, 423, 439, 474], "ζ = 1/8*": [26, 53, 62, 73, 156, 161, 168, 180, 252, 263, 278, 381, 383, 387, 417, 420, 440, 472], "ζ = 1/4*": [56, 80, 99, 140, 163, 202, 204, 211, 241, 259, 278, 365, 371, 393, 400, 411, 439, 465], "ζ = 3/8*": [85, 98, 130, 157, 192, 223, 226, 228, 253, 271, 304, 337, 348, 373, 397, 400, 438, 454], "ζ = 1/2": [103, 103, 147, 147, 218, 218, 222, 222, 299, 299, 314, 314, 339, 339, 397, 397, 443, 443]}, "(ζ, ζ, ζ)": {"ζ = 0": [0, 0, 0, 55, 135, 135, 169, 169, 257, 259, 286, 384, 387, 387, 423, 423, 439, 474], "ζ = 1/8*": [56, 56, 83, 101, 143, 152, 181, 189, 260, 261, 275, 381, 383, 383, 416, 419, 438, 470], "ζ = 1/4": [105, 105, 147, 158, 169, 182, 221, 223, 268, 269, 271, 369, 370, 374, 395, 404, 430, 453], "ζ = 3/8*": [136, 136, 147, 163, 215, 222, 268, 270, 288, 289, 306, 348, 350, 363, 366, 381, 410, 422], "ζ = 1/2": [146, 146, 147, 147, 240, 240, 307, 307, 308, 308, 329, 329, 331, 331, 365, 365, 394, 394]}}, "density_of_states": {"bin_width_cm-1": 25, "percent_of_modes": [0, 0, 1, 3, 5, 8, 8, 5, 10, 8, 7, 5, 4, 4, 4, 8, 8, 6, 5]}, "mean_frequency_cm-1": 271, "mean_frequency_by_element_cm-1": {"Co": 197, "F": 309}, "debye_temperature_of_the_mean_frequency_K": 521, "widest_gap_cm-1": 0, "zero_point_energy_meV_per_atom": 50.5, "vibrational_free_energy_meV_per_atom": {"50 K": 50, "100 K": 49, "200 K": 38, "298 K": 19, "600 K": -80, "1000 K": -269}, "vibrational_entropy_J_per_K_mol_atoms": {"50 K": 1.1, "100 K": 5.2, "200 K": 14.9, "298 K": 22.8, "600 K": 38.8, "1000 K": 51.2}, "isochoric_heat_capacity_J_per_K_mol_atoms": {"50 K": 2.9, "100 K": 9.6, "200 K": 18.0, "298 K": 21.3, "600 K": 23.9, "1000 K": 24.6}, "isochoric_specific_heat_at_298_K_J_per_g_K": 0.66, "mean_on_site_force_constant_N_per_m": {"Co": 153, "F": 121}, "rms_displacement_along_one_axis_at_298_K_Å": {"Co": 0.076, "F": 0.099}, "rms_displacement_along_one_axis_at_0_K_Å": {"Co": 0.041, "F": 0.06}}, "measured": ["Measured on CoF2 (rutile, P42/mnm): Debye temperature 428.1 K (298 K, from elastic constants, from Hill average sound velocities at room temperature, resonance).", "Measured on CoF2 (rutile, P42/mnm): Debye temperature 422.5 K (298 K, from elastic constants, from Hill average sound velocities at room temperature, ultrasonic pulse).", "Measured on CoF2 (P42/mnm): heat capacity 68.79 J/(mol K) (298.15 K, evaluated compilation).", "Measured on CoF2 (rutile, P42/mnm): heat capacity 68.78 J/(mol K) (298 K).", "Measured on CoF2 (rutile, P42/mnm): standard entropy 19.59 cal/(mol K) (298 K).", "Measured on CoF2 (P42/mnm): standard entropy 82.4 J/(mol K) (298 K).", "Measured on CoF2 (tetragonal, P42/mnm): standard entropy 82 J/(mol K) (298 K)."], "structure": {"cell": {"a": 4.982}, "sites": [["Co", "4a", 0, 0, 0], ["F", "8c", 0.25, 0.25, 0.25]], "relaxed_in": "r²SCAN+U (U = 2.3 eV on Co)", "starting_structure": "a calculated one from the Materials Cloud three-dimensional crystals database, as copied in the data set Massive Atomic Diversity"}, "ground_state": {"method": "r²SCAN+U", "program": "dft", "energy_above_hull_meV_per_atom": 36, "magnetic_order": "antiferromagnetic"}, "notes_on_the_results": {"notes": ["At Γ the optical modes are at 55, 135 (×2), 169 (×2), 256, 259 (×2), 286, 384, 387 (×2), 423 (×2) and 474 cm⁻¹. That is without the field of a longitudinal wave, which raises no mode above the highest.", "On the zone's boundary, where a wave doubles the cell, the lowest mode at each point is 62 cm⁻¹ at q = (1, 0, 0), 75 cm⁻¹ at q = (1/2, 0, 0), 78 cm⁻¹ at q = (1, 1/2, 0), 103 cm⁻¹ at q = (1/2, 1/2, 0) and 146 cm⁻¹ at q = (1/2, 1/2, 1/2). The softest has 100% of its kinetic energy on F. F moves furthest.", "The spectrum has no gap wider than 6 cm⁻¹.", "The forces are those of its calculated antiferromagnetic order at 0 K.", "The remaining notes are on the crystal's structure and ground state.", "The crystal lies 36 meV per atom above another structure of this formula, a measured one (COD 2103614) in space group P4_2/mnm."]}, "run_times": {"this_property": ["r²SCAN+U single point (12 atoms, 128 k-points, spin-polarised): 10 s on 4 vCPUs (AMD EPYC).", "r²SCAN+U single point, 32 runs (spin-polarised): from 9 s (12 atoms, 128 k-points) to 59 s (48 atoms, 32 k-points) on 16 vCPUs (AMD EPYC), summing to 17 min.", "PBEsol+U single point, 5 runs (12 atoms, spin-polarised): from 5 s (75 k-points) to 8 s (400 k-points) on 4 vCPUs (AMD EPYC), summing to 30 s.", "PBEsol+U search for the lowest filling of the orbitals, 2 runs (12 atoms, 16 k-points, spin-polarised, light settings): 2 to 4 s each on 4 vCPUs (AMD EPYC).", "PBEsol+U relaxation (12 atoms, 75 k-points, spin-polarised, 5 steps): 9 s on 4 vCPUs (AMD EPYC).", "PBEsol+U single point with band energies, 3 runs (12 atoms, 400 k-points, spin-polarised): from 10 s (bands at 26 k-points) to 15 s (bands at 30 k-points) on 4 vCPUs (AMD EPYC), summing to 40 s.", "PBEsol+U DFPT permittivity and Born charges with their ground state (12 atoms, 75 k-points, spin-polarised): 1.7 min on 4 vCPUs (AMD EPYC).", "phonopy, phonon spectrum and thermal properties from given force constants (6 atoms): 2 s on 4 vCPUs (Intel Xeon).", "phonopy, phonon density of states from given force constants (6 atoms): 2 s on 4 vCPUs (Intel Xeon).", "phonopy, phonon dispersion from given force constants (6 atoms): 2 s on 4 vCPUs (Intel Xeon).", "Together these used 4.8 vCPU-hours."]}}